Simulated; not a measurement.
{"formula": "Rh7Al3", "space_group": "C2/m", "property": "electric field gradients and quadrupole couplings", "method": {"name": "r²SCAN", "program": "dft", "known_error": "In our tests on 74 crystals, 83 quadrupole couplings of various elements lay typically 10% from the measured ones, and within 25% four times in five, though small ones can be far off."}, "notes": ["The gradients are for atoms at rest. Vzz is the tensor's principal value of largest size. A coupling is the size of eQVzz/h, for the isotope's tabulated quadrupole moment Q (Stone, IAEA, INDC(NDS)-0833, 2021). A site's number counts its element's sites in the structure's order."], "caution": "Some of these results are doubtful; see the notes after them.", "values": {"sites": {"Rh1": {"Vzz_1e21_V_per_m2": 2.83, "asymmetry": 0.39}, "Rh2": {"Vzz_1e21_V_per_m2": -3.69, "asymmetry": 0.18}, "Rh3": {"Vzz_1e21_V_per_m2": -3.91, "asymmetry": 0.48}, "Rh4": {"Vzz_1e21_V_per_m2": -4.31, "asymmetry": 0.58}, "Al1": {"Vzz_1e21_V_per_m2": 1.97, "asymmetry": 0.17, "Vzz_axis": "at 88° to its shortest bond (to Rh)", "isotope": "27Al", "quadrupole_coupling_size_MHz": 6.98, "highest_NQR_line_MHz": 2.08}, "Al2": {"Vzz_1e21_V_per_m2": 1.3, "asymmetry": 0.06, "Vzz_axis": "at 60° to its shortest bond (to Rh)", "isotope": "27Al", "quadrupole_coupling_size_MHz": 4.62, "highest_NQR_line_MHz": 1.39}}}, "structure": {"cell": {"a": 13.262, "b": 4.08, "c": 5.204, "beta": 104.87}, "sites": [["Rh", "2a", 0, 0, 0], ["Rh", "4i", 0.2073, 0, 0.643], ["Rh", "4i", 0.3802, 0, 0.1173], ["Rh", "4i", 0.416, 0, 0.6403], ["Al", "2c", 0, 0, 0.5], ["Al", "4i", 0.1935, 0, 0.151]], "relaxed_in": "r²SCAN", "starting_structure": "a calculated one from the Open Quantum Materials Database"}, "ground_state": {"method": "r²SCAN", "program": "dft", "energy_above_hull_meV_per_atom": 83, "magnetic_order": "none"}, "notes_on_the_results": {"notes": ["By Löwdin's projections, Al1's p orbital along the axis of Vzz holds 0.68 electrons, and the two across it 0.75 each on average; Al2's p orbital along the axis of Vzz holds 0.69 electrons, and the two across it 0.75 each on average. These counts move charge from anions to cations, so they compare only between sites with like neighbours, and to about 0.03 electron. In our tests an imbalance of under 0.2 electron followed the gradient poorly.", "At Rh1, Rh2, Rh3 and Rh4, a coarser mesh of k-points may change the gradient by up to a quarter, or by 0.04 × 10²¹ V/m² where it is small."]}, "run_times": {"this_property": ["r²SCAN single point with electric field gradients, 2 runs (10 atoms): 22 s (1,500 k-points) and 35 s (3,528 k-points) on 16 vCPUs (AMD EPYC).", "r²SCAN single point (10 atoms, 768 k-points): 15 s on 16 vCPUs (AMD EPYC).", "Together these used 19 vCPU-minutes."]}}